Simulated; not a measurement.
{"formula": "SrCu2TiS4", "space_group": "I222", "property": "elastic stiffness", "method": {"name": "r²SCAN, from the stresses under small strains with the atoms relaxed, at 0 K", "program": "dft", "known_error": "In our tests of r²SCAN on semiconductors and insulators without moments, the bulk modulus was typically 6% from the measured one (167 crystals), and the shear modulus 4%, mostly too high (57)."}, "notes": ["The remaining notes are on the crystal's structure and ground state.", "r²SCAN puts Cu's and Ag's filled d levels too high, so such a compound's gap is typically 0.6 to 1.1 eV too narrow, and can close."], "caution": "Some of these results are doubtful; see the notes after them.", "structure": {"cell": {"a": 6.069, "b": 7.102, "c": 7.888}, "sites": [["Sr", "2a", 0, 0, 0], ["Cu", "4j", 0, 0.5, 0.1592], ["Ti", "2c", 0, 0, 0.5], ["S", "8k", 0.2113, 0.1852, 0.3281]], "relaxed_in": "r²SCAN", "starting_structure": "a calculated one from the Alexandria database"}, "values": {"bulk_modulus_GPa": null, "shear_modulus_GPa": null, "young_modulus_GPa": null, "poisson_ratio": null, "elastically_stable": null, "elastic_constants_GPa": null, "density_g_per_cm3": 3.82}, "ground_state": {"method": "r²SCAN", "program": "dft", "energy_above_hull_meV_per_atom": 81, "magnetic_order": "none"}, "notes_on_the_results": {"notes": ["A strain of about 1% moves atoms by up to 0.72 Å, and that cell ends about 23 meV per atom below the relaxed crystal. So the crystal is unstable, or only a small barrier keeps it from a lower structure, and there are no reliable elastic constants. Atoms of the site Cu move furthest, one of them roughly along [1−10], under the strain ε₂ = +1%, ε₅ = −1.5% (x along a and y in the plane of a and b).", "A linear fit to the stresses all the same gives, in GPa, C₁₁ = 98.3, C₁₂ = 40.5, C₁₃ = 29.7, C₂₂ = 75.2, C₂₃ = 32.7, C₃₃ = 60.1, C₄₄ = −46.8, C₅₅ = −70.6, C₆₆ = 22.6 (atoms relaxed under strains of about 1%, x along a and y in the plane of a and b). By those the crystal would be mechanically unstable, but such a fit can't show that it is. These numbers may be far off, and don't count as results.", "That fit includes the lower structure's stress, so its numbers aren't this crystal's."]}, "run_times": {"this_property": ["r²SCAN relaxation in a fixed cell for the elastic constants, 6 runs (8 atoms, 320 k-points): from 28 s (5 steps) to 85 s (9 steps) on 16 vCPUs (AMD EPYC), summing to 5.3 min."]}}